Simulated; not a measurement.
{"formula": "Sr2Pt7GaP3", "space_group": "I-4m2", "property": "electric field gradients and quadrupole couplings", "method": {"name": "r²SCAN", "program": "dft", "known_error": "In our tests on 74 crystals, 83 quadrupole couplings of various elements lay typically 10% from the measured ones, and within 25% four times in five, though small ones can be far off."}, "notes": ["The gradients are for atoms at rest. Vzz is the tensor's principal value of largest size. A coupling is the size of eQVzz/h, for the isotope's tabulated quadrupole moment Q (Stone, IAEA, INDC(NDS)-0833, 2021). A site's number counts its element's sites in the structure's order.", "Spin–orbit coupling is left out, which can move the gradients at and beside Pt. In our tests it moved some heavy elements' by next to nothing, and Bi's in Bi₂Se₃ by over half."], "caution": "Some of these results are doubtful; see the notes after them.", "structure": {"cell": {"a": 4.086, "c": 27.154}, "sites": [["Sr", "4e", 0, 0, 0.3348], ["Pt", "2a", 0, 0, 0], ["Pt", "4e", 0, 0, 0.2062], ["Pt", "4f", 0, 0.5, 0.0698], ["Pt", "4f", 0, 0.5, 0.5719], ["Ga", "2b", 0, 0, 0.5], ["P", "2c", 0, 0.5, 0.25], ["P", "4e", 0, 0, 0.1196]], "relaxed_in": "r²SCAN", "starting_structure": "a calculated one, made by putting other elements into a structure from the Materials Project or the Crystallography Open Database and relaxing it with the learned potential PET-OMat"}, "values": {"sites": {"Sr": {"Vzz_1e21_V_per_m2": 1.79, "asymmetry": 0.82, "isotope": "87Sr", "quadrupole_coupling_size_MHz": 13.2, "highest_NQR_line_MHz": 2.08}, "Pt1": {"Vzz_1e21_V_per_m2": null}, "Pt2": {"Vzz_1e21_V_per_m2": null}, "Pt3": {"Vzz_1e21_V_per_m2": null}, "Pt4": {"Vzz_1e21_V_per_m2": null}, "Ga": {"Vzz_1e21_V_per_m2": -0.52, "asymmetry": 0.0, "Vzz_axis": "along c", "isotope": "69Ga", "quadrupole_coupling_size_MHz": 2.15, "highest_NQR_line_MHz": 1.07}, "P1": {"Vzz_1e21_V_per_m2": 1.37, "asymmetry": 0.0}, "P2": {"Vzz_1e21_V_per_m2": -0.3, "asymmetry": 0.32}}}, "ground_state": {"method": "r²SCAN", "program": "dft", "energy_above_hull_meV_per_atom": 23, "magnetic_order": "none"}, "notes_on_the_results": {"notes": ["In 10²¹ V/m², Vzz comes out as −10.7 (asymmetry 0.00) at Pt1, +45.8 (asymmetry 0.48) at Pt2, −5.64 (asymmetry 0.79) at Pt3 and −6.67 (asymmetry 0.30) at Pt4. That isn't given as a value, since it's what is left of large parts that cancel, on which our codes have disagreed.", "By Löwdin's projections, Ga's p orbital along the axis of Vzz holds 0.77 electrons, and the two across it 0.74 each on average. These counts move charge from anions to cations, so they compare only between sites with like neighbours, and to about 0.03 electron. In our tests an imbalance of under 0.2 electron followed the gradient poorly.", "At Sr, P1 and P2, a coarser mesh of k-points may change the gradient by up to a quarter, or by 0.04 × 10²¹ V/m² where it is small.", "Where the asymmetry is near 1, Vzz's sign and axis say little."]}, "run_times": {"this_property": ["r²SCAN single point with electric field gradients (13 atoms, 1,024 k-points): 24 s on 16 vCPUs (AMD EPYC).", "r²SCAN single point with electric field gradients (13 atoms, 400 k-points): 29 s on 4 vCPUs (AMD EPYC).", "r²SCAN single point (13 atoms, 400 k-points): 87 s on 4 vCPUs (Intel Xeon).", "Together these used 14 vCPU-minutes."]}}